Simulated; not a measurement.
{"property": "adsorption energy", "adsorbate": "Zr(NMe2)4", "adsorbate_name": "tetrakis(dimethylamido)zirconium", "adsorbate_formula": "C8H24N4Zr", "surface": "bare MgO(100)", "series": ["Adsorption of compounds of Zr on bare MgO(100), changing the ligands", "Adsorption of the compounds M(NMe2)4 on bare MgO(100), changing the central atom M", "Adsorption of Zr(NMe2)4 on bare oxides, changing the oxide"], "definition": "The energy of the slab with one adsorbate, less those of the relaxed clean slab and the free adsorbate, so that a negative one means binding. It has no zero-point, thermal or spin–orbit term.", "method": "Plane-wave PAW DFT, with a dipole correction and Gaussian smearing of 0.01 eV, extrapolated to none. r²SCAN+rVV10 relaxed the slabs at a cutoff of 570 eV with the Γ point. rev-vdW-DF2, RPBE-D3, HSE06-D3 and ωB97M-V are self-consistent single points on those structures, at 510 eV (570 for ωB97M-V). D3 is the dftd3 library's, with zero damping for RPBE and Becke–Johnson damping for HSE06. The free adsorbate is in a box, at Γ, relaxed from a conformer that the learned potential OrbMol chose. The DFT code's cutoffs are the middle of a smooth edge, and its single points have its search for lower electronic states. The slab's runs have no spin, and that with the adsorbate was tested for a magnetic state.", "slab": "The slab was cut from the bulk crystal, with 3 planes, of which the lowest is held. Its back is bare and relaxed. Its cell has 48 Mg and 48 O, and one adsorbate on one side, which is 0.71 per nm².", "search": "The learned potential PET-MAD with D3 and another learned potential proposed poses from 240 starts and 48 further moves. DFT took a few steps in 10 trials, and went on to relax 4. The search was for the whole molecule, and didn't look for its reactions, whose products may lie much lower. Starts were put in contact, so a barrier may lie between the gas and a structure here.", "known_errors": "Against 25 measured energies of small molecules on bare MgO, TiO₂ and ZnO, r²SCAN+rVV10 passed our check. It missed them by 0.12 eV on average (20% of their mean), always binding too strongly, and changes between like cases by 0.08 eV (23%). The other methods' errors in the energies were 9% in rev-vdW-DF2, 17% in RPBE-D3, 24% in HSE06-D3 and 19% in ωB97M-V. None of those adsorbates had Zr, so this case counts as unchecked. In 76 adsorptions of molecules on silicon and, less often, its oxide and nitride, mostly weak ones, the mean differences from our values corrected to CCSD(T) were 8% (0.05 eV) for r²SCAN+rVV10, 10% for rev-vdW-DF2, 12% for ωB97M-V, 15% for RPBE-D3 and 17% for HSE06-D3. In 70 random cases, two searches that were at least as thorough as this one differed by over 0.05 eV in five (by up to 1.2 eV, or about 50%), and in a sixth only one of them found a minimum with the molecule whole. So a lower structure is missed in a few per cent or more. In 25 cases, 1.3 to 2 times the area moved the energy by 0.02 eV on average (1%), and 0.19 at most. In 27 cases on nine crystalline faces, a slab half as thick again moved it by 0.01 eV on average (1%) and 0.08 at most, but on rutile TiO₂(110) the thickness moved it by up to 0.3 eV (12%).", "adsorption_energy_eV": {"r²SCAN+rVV10": -1.94, "rev-vdW-DF2": -1.46, "RPBE-D3": -2.12, "HSE06-D3": -2.4, "ωB97M-V": -2.06}, "agreement": "The 5 functionals agree on the sign. They span 0.94 eV, or 48% of r²SCAN+rVV10's value.", "log10_of_the_desorption_rate_per_s": {"about": "Only an estimate, which takes the binding energy for the barrier. Its prefactor of 1e16 per second is assumed, and could be off by two or three powers of ten. Each 0.1 eV of error in the energy is about another, and r²SCAN+rVV10 mostly binds too strongly, so the true rate is probably higher, and may lie outside the range. A reaction may come first.", "150 °C": {"r²SCAN+rVV10": -7, "range_over_the_functionals": [-13, -1]}, "300 °C": {"r²SCAN+rVV10": -1, "range_over_the_functionals": [-5, 3]}}, "in_r²SCAN+rVV10": {"geometry": {"about": "A bond here is a distance within 0.4 Å of the sum of two covalent radii, or 0.3 Å with H.", "binding": "Its Zr is bonded to 1 O of the surface; 3 of its N are each bonded to 1 Mg of the surface.", "bonds_to_the_surface": {"adsorbate Zr (which had bonds to 4 N) to surface O (which had bonds to 5 Mg)": {"ang": [2.27], "bond_index_ICOBI": [0.5]}, "adsorbate N (which had bonds to 2 C and 1 Zr) to surface Mg (which had bonds to 5 O)": {"ang": [2.29, 2.34, 2.45], "bond_index_ICOBI": [0.12, 0.1, 0.07]}}, "height_of_its_lowest_N_over_the_outermost_Mg_and_O_ang": 2.44, "its_most_changed_bonds_free_and_adsorbed_ang": {"Zr–N": [[2.058, 2.169], [2.058, 2.165], [2.059, 2.109], [2.058, 2.093]], "C–N": [[1.443, 1.457], [1.443, 1.456], [1.448, 1.46], [1.448, 1.459]]}, "largest_move_in_the_slab_but_for_H_ang": {"O": 0.36}, "shortest_distance_to_its_periodic_images_ang": 4.34}, "parts_of_the_energy_eV": {"straining_the_slab": 0.69, "straining_the_adsorbate": 1.22, "between_its_periodic_images_without_the_slab": -0.02, "joining_the_two_in_those_shapes": -3.83}, "rVV10's_term_within_the_whole_eV": -0.89, "bader_charges_e": {"net_on_the_adsorbate's_atoms": -0.22, "at_its_closest_bonds_before_and_after": {"adsorbate Zr (which had bonds to 4 N)": [2.36, 2.4], "surface O (which had bonds to 5 Mg)": [-1.74, -1.66], "adsorbate N (which had bonds to 2 C and 1 Zr)": [-1.26, -1.27], "surface Mg (which had bonds to 5 O)": [1.74, 1.75]}}, "dipole_of_the_free_adsorbate_debye": 0.03, "shift_of_the_vacuum_level_on_adsorption_eV": -0.05, "structure": {"about": "In Å, from the slab's nearest atom, with z along the outward normal.", "cell_ang": [[11.866, 0.0, 0.0], [0.0, 11.866, 0.0], [0.0, 0.0, 28.0]], "adsorbate": ["Zr 0.38 0.33 2.21", "C 2.40 -1.76 2.81", "N 1.12 -1.70 2.10", "C 0.37 -2.89 2.46", "H 2.27 -1.90 3.89", "H 3.01 -2.58 2.42", "H 2.97 -0.84 2.66", "H 0.85 -3.81 2.08", "H -0.64 -2.87 2.05", "H 0.30 -3.01 3.55", "C 1.03 1.10 5.25", "N 0.33 0.24 4.32", "C -0.40 -0.75 5.07", "H 1.71 0.53 5.90", "H 1.64 1.84 4.73", "H 0.34 1.64 5.91", "H -0.95 -1.43 4.42", "H -1.13 -0.30 5.76", "H 0.27 -1.37 5.70", "C 3.27 1.67 2.37", "N 1.85 1.82 2.07", "C 1.44 3.18 2.40", "H 3.67 0.76 1.94", "H 3.47 1.66 3.45", "H 3.83 2.52 1.95", "H 0.41 3.36 2.10", "H 1.54 3.40 3.48", "H 2.09 3.90 1.88", "C -2.46 0.03 2.50", "N -1.62 1.14 2.07", "C -2.03 2.33 2.81", "H -2.05 -0.94 2.18", "H -2.55 -0.01 3.60", "H -3.47 0.07 2.07", "H -1.50 3.21 2.46", "H -3.10 2.53 2.67", "H -1.85 2.23 3.89"], "nearest_atoms_of_the_slab": ["O 0.00 0.00 0.00", "Mg -1.57 1.50 -0.19", "Mg 1.48 -1.56 -0.21", "Mg 1.55 1.57 -0.34", "Mg 1.46 4.47 -0.42", "O 2.96 0.00 -0.35", "O -0.02 2.98 -0.35", "O -3.01 -0.03 -0.41", "O -0.05 -2.98 -0.43", "O 2.98 3.01 -0.43", "Mg 4.45 1.49 -0.42", "Mg 1.46 -4.46 -0.42", "Mg -1.54 -1.52 -0.42", "O 2.96 -2.99 -0.36", "Mg -4.48 1.48 -0.42", "O -3.01 2.98 -0.36", "Mg -1.51 -4.46 -0.43", "Mg -4.48 -1.49 -0.42", "Mg -1.51 4.45 -0.41", "Mg 4.44 4.46 -0.43", "O 2.94 5.93 -0.37", "O 5.91 2.97 -0.37", "O 5.91 0.00 -0.36", "Mg 4.43 -1.49 -0.41", "O -0.02 -5.93 -0.37", "O -3.00 -2.98 -0.36", "Mg 4.43 -4.46 -0.41", "Mg -4.47 4.45 -0.41"]}}, "orbital_levels_from_the_vacuum_eV": {"about": "A thin slab's edges differ from a thick crystal's, and may be those of either face. An empty level within 1.2 eV of the vacuum is left out.", "r²SCAN+rVV10": {"clean_slab_over_the_whole_zone": {"highest_filled": -5.45, "lowest_empty": -1.36}, "free_adsorbate": {"highest_filled": -4.71}, "with_the_adsorbate_on_the_mesh": {"highest_filled": -4.52, "lowest_empty": -1.27, "shares_of_those_on_the_adsorbate": [0.97, 0.21]}}, "HSE06": {"clean_slab_over_the_whole_zone": {"highest_filled": -6.1, "lowest_empty": -1.22}, "free_adsorbate": {"highest_filled": -5.35}, "with_the_adsorbate_on_the_mesh": {"highest_filled": -5.1, "shares_of_those_on_the_adsorbate": [0.98]}}}, "runs_below": "They are those on the slab with its adsorbate, and any that ran out of memory. The references' had like inputs, and are left out with their warnings. The first steps were stopped after six on purpose, which the DFT code can call a failure.", "run_times": ["run in the DFT code that needed more memory, 2 runs: 66 to 1,234 s each on 8 vCPUs (AMD EPYC, Intel Xeon).", "relaxations with a learned potential, and not DFT (133 atoms): 62 s on one shared H100.", "search for poses with the learned potential PET-MAD-S 1.6.0 and D3 (133 atoms): 1,976 s on 16 vCPUs (AMD EPYC).", "r²SCAN+rVV10 first steps from several poses in the DFT code, 3 runs (133 atoms): 353 to 793 s each on 8 vCPUs (AMD EPYC, Intel Xeon).", "r²SCAN+rVV10 relaxation, 4 runs (133 atoms): 182 to 1,110 s each on 8 vCPUs (AMD EPYC, Intel Xeon).", "r²SCAN+rVV10 single point (133 atoms): 352 s on 8 vCPUs (Intel Xeon).", "rev-vdW-DF2 and RPBE single points (133 atoms): 97 s on 8 vCPUs (Intel Xeon).", "HSE06 single point (133 atoms): 1,034 s on 8 vCPUs (Intel Xeon).", "ωB97M-V single point (133 atoms): 782 s on 16 vCPUs (Intel Xeon)."]}